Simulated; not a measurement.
{"formula": "ZrAl", "space_group": "Pbcm", "property": "Bader charges", "method": {"name": "r²SCAN, with Bader's analysis of the density", "program": "our DFT code", "known_error": "In our tests on over 100 crystals, our DFT code's and VASP's mean charges of an element differed by 0.01 e in the median, and by about 0.3 e at most, in perchlorates, where our DFT code's match a calculation with all the electrons."}, "notes": ["Sites are numbered by element in the order of the structure's list, and are given only where an element's atoms differ by 0.05 e or more.", "A Bader charge is not an oxidation state: in a salt it's usually smaller, and in an alloy it also counts how the atoms share the space.", "Our own script averages the atoms' charges, and gives any maximum of the density on a bond between two like atoms of a non-metal or metalloid to those atoms.", "Electrons between the atoms, as in an electride, count as an atom's unless the density has a maximum there."], "values": {"mean_charges_e": {"Zr": 0.99, "Al": -0.99}, "charges_of_unlike_sites_e": {"Zr1": 0.79, "Zr2": 1.1, "Zr3": 1.09, "Al1": -0.81, "Al2": -1.22, "Al3": -0.94}, "mean_basin_volumes_Å3": {"Zr": 17.5, "Al": 21.8}}, "structure": {"cell": {"a": 9.482, "b": 8.735, "c": 5.691}, "sites": [["Zr", "4c", 0.1145, 0.25, 0], ["Zr", "4d", 0.1898, 0.6357, 0.25], ["Zr", "4d", 0.3823, 0.0288, 0.25], ["Al", "4c", 0.5673, 0.25, 0], ["Al", "4d", 0.0864, 0.9511, 0.25], ["Al", "4d", 0.3543, 0.3709, 0.25]], "relaxed_in": "r²SCAN", "starting_structure": "a calculated one from the Alexandria database"}, "ground_state": {"method": "r²SCAN", "program": "our DFT code", "energy_above_hull_meV_per_atom": 43, "magnetic_order": "none"}, "notes_on_the_results": {"notes": ["The remaining notes are on the crystal's structure and ground state.", "Another structure of this formula, one from the Materials Project in space group Cmcm, lies 20 meV per atom below the crystal."]}, "run_times": {"this_property": ["Our DFT code, r²SCAN single point with Bader charges (24 atoms, 180 k-points): 16 s on 16 vCPUs (AMD EPYC)."]}}